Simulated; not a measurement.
{"formula": "Co4AlGe", "space_group": "Pmc2_1", "property": "Bader charges", "method": {"name": "r²SCAN, with Bader's analysis of the density", "program": "our DFT code", "known_error": "In our tests on over 100 crystals, our DFT code's and VASP's mean charges of an element differed by 0.01 e in the median, and by about 0.3 e at most, in perchlorates, where our DFT code's match a calculation with all the electrons."}, "notes": ["Sites are numbered by element in the order of the structure's list, and are given only where an element's atoms differ by 0.05 e or more.", "A Bader charge is not an oxidation state: in a salt it's usually smaller, and in an alloy it also counts how the atoms share the space.", "Our own script averages the atoms' charges, and gives any maximum of the density on a bond between two like atoms of a non-metal or metalloid to those atoms.", "Electrons between the atoms, as in an electride, count as an atom's unless the density has a maximum there.", "The remaining notes are on the crystal's structure and ground state.", "r²SCAN puts the magnetic metals Cr, Fe and Co too low in energy beside many of their compounds, so one that has been made can seem unstable, most of all where that element is among its competing phases.", "r²SCAN can give a metal moments that are too large, or that the real one lacks, and can choose the wrong order."], "values": {"mean_charges_e": {"Co": -0.47, "Al": 1.96, "Ge": -0.08}, "charges_of_unlike_sites_e": {"Co1": -0.06, "Co2": -0.78, "Co3": -0.42, "Co4": -0.63}, "mean_basin_volumes_Å3": {"Co": 12.6, "Al": 5.3, "Ge": 13.2}}, "structure": {"cell": {"a": 3.866, "b": 7.274, "c": 4.903}, "sites": [["Co", "2a", 0, 0.0162, 0], ["Co", "2a", 0, 0.3134, 0.383], ["Co", "2b", 0.5, 0.162, 0.718], ["Co", "2b", 0.5, 0.5004, 0.5938], ["Al", "2a", 0, 0.356, 0.8653], ["Ge", "2b", 0.5, 0.1759, 0.2238]], "relaxed_in": "r²SCAN", "starting_structure": "a guess, made by putting other elements into another crystal's structure, and relaxing or resizing it with learned potentials"}, "ground_state": {"method": "r²SCAN", "program": "our DFT code", "energy_above_hull_meV_per_atom": 121, "magnetic_order": "ferromagnetic"}, "run_times": {"this_property": ["Our DFT code, r²SCAN single point with Bader charges (12 atoms, 640 k-points, spin-polarised): 1.9 min on 16 vCPUs (AMD EPYC)."]}}